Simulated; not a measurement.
{"step": "Ni(CO)4* → Ni(CO)3* + CO*", "covered_by": "Si*, 3 in the cell, or 2.6 a nm²", "face": "NiSi(111)", "about": "Part of a network of reactions for the thermal atomic layer deposition of NiSi on itself. The slab was cut from the crystal at rev-vdW-DF2's lattice (a = 5.156, b = 3.364, c = 5.600 Å), and is 8.2 Å thick, with its lowest 57% of atoms held and Ni and Si outermost. In rev-vdW-DF2 it had the lowest surface energy, by only 1 to 3%, of 39 endings of 9 low-index faces that aren't polar, each in its smallest cell, at chemical potentials midway between those of the film's equilibria with its two neighbouring solids. In rev-vdW-DF2's tests of this slab with Cl, CO and an adatom, a finer k-mesh than the energies' moved an energy of adsorption by up to 0.01 eV (0.8%), a wider cell (where the site was the same) by 0.009 eV (0.7%), and more held layers by 0.03 eV (2.3%), where the percentages are of those energies' mean size.", "method": "Plane-wave PAW DFT in our DFT code. rev-vdW-DF2 made the structures and vibrations, from starts that learned potentials proposed, and r²SCAN+rVV10, optB88-vdW and RPBE are single points on those structures. optB88-vdW is close kin to rev-vdW-DF2, so their agreement shows little. RPBE has no dispersion, so it binds large fragments too weakly, to the slab and to each other. A star marks what is adsorbed. Energies are electronic, with no zero-point energy unless they say so. PET-MAD ran with D3 dispersion. The slab is Ni42Si48, with its lowest 51 atoms held, in a cell of 1.16 nm² by 27.5 Å, with a dipole correction. Its k-mesh is 2×2 shifted for structures and 3×3 shifted for energies, which are extrapolated from a Gaussian smearing of 0.2 eV. Each energy had a search for lower electronic states. rev-vdW-DF2's also tested for a magnet, and the other methods have spin only where it found one. In a bond or a structure the slab's atoms are marked (s) and the layer's (l), and z is from the slab's highest atom under the layer alone. Atoms count as bonded within 1.22 times the sum of their covalent radii plus 0.1 Å, and hollows of different stacking aren't told apart. Wavenumbers are with the slab held still, so by the reduced mass the stretch of a bond to one of its atoms is too low, by up to about half where that atom is much the lighter. The layer is held still too, so the stretch of a heavy atom's bond to one of its light atoms can be several times too low. The layer serves as the surface. Its atoms stay near their places in the lowest arrangement found in which all touch the slab, and none of the slab's moves by over about 1.8 Å. Each energy is taken against that layer alone. Whatever the equation names is added to the whole layer. Whether such a layer would form, or last at a process's temperature, isn't tested here. Each reactant and product is at its lowest found, in a cell of its own with the whole layer. But Ni(CO)4* was sought by landing the free molecule, so a lower form may lie behind a barrier. A path may pass through such a form, and the values still count from the given one.", "the_layer_alone_in_rev-vdW-DF2": {"copies_by_their_bonds": {"Si to 2 Ni and 3 Si": 3}}, "search": "The learned potential PET-MAD began 18 scans and 40 guesses with the bonds half made, and refined the lowest. DFT tried 4 of its lowest paths, and a lower one may exist. Moves between sites are taken to be faster than the step.", "known_errors": ["Against 15 barriers of small molecules on Ru, Rh, Ir and NiAl, derived from measurements (three are those of functionals that match molecular beams, one of them RPBE), the mean absolute error was 0.41 eV (46% of the mean size) in rev-vdW-DF2, 0.50 (55%) in r²SCAN+rVV10, 0.35 (39%) in optB88-vdW and 0.16 (18%) in RPBE. On average rev-vdW-DF2 put the 7 from the gas 0.56 eV (77%) too low, the 5 splittings on the surface 0.29 eV (31%) too low and the 3 recombinations 0.28 eV (22%) too high. In rev-vdW-DF2, 29 differences between them of over 0.2 eV (0.87 on average) were 58% off, and 86% had the right sign. So rev-vdW-DF2 missed our pass mark (0.2 eV and 25%, with differences under 50% off and 85% right in sign). RPBE met it. Trends between faces are barely tested. No measured case had a halogen, a precursor or a large ligand, or was on Mo or a silicide.", "In all 26 whole reactions that were checked against tabulated enthalpies (of metal halides, carbonyls and RuO₄), all four methods put the way from the gaseous precursor to the film too far uphill, by a mean 1.6 to 1.9 eV a molecule (47% to 57% of the mean size). Their spread doesn't show this error, and how it's shared among the steps is unknown.", "That check is of clean faces. Among spectators only two values were checked, water's binding among O on Ru and CO's barrier to burning among O on Rh (with 0.44 of a layer, against the measured 0.5), and the mean absolute error was 0.18 eV (20% of the mean size) in rev-vdW-DF2, 0.33 (37%) in r²SCAN+rVV10, 0.18 (21%) in optB88-vdW and 0.27 (30%) in RPBE. These are too few for a pass.", "A lower arrangement may exist. A fragment that is no step's reactant has seldom had such a start.", "Of 161 random states and tops on covered faces, a search twice as long from another seed found one lower by over 0.1 eV for 29 (18%), by 1.12 eV at most, and only a higher one for 25. It found one for 1 of the 2 that had none.", "In 14 random cases with no spin in the narrower cells, VASP's r²SCAN+rVV10 gave the saddles' heights over their two ends within 0.008 eV of this program's on average (1.0% of their mean size), and 0.04 eV at worst."], "outcome": "On the lowest proposed path DFT couldn't converge this step's saddle, so the barrier is only an estimate, which may be too high or too low. The top is no stationary point: DFT relaxed it with its reacting coordinates held where PET-MAD's path was highest, and with springs on any other bond within the adsorbate that was about to part. Its distances from the slab were held too, as a first relaxation slid away from that point or was otherwise unsound. ", "top_above_the_reactants_eV": {"clean": {"rev-vdW-DF2": 0.22, "r²SCAN+rVV10": 0.21, "optB88-vdW": 0.26, "RPBE": 0.2}}, "top_above_the_free_molecule_eV": {"clean": {"rev-vdW-DF2": -0.93, "r²SCAN+rVV10": -1.26, "optB88-vdW": -0.82, "RPBE": 0.71}}, "in_rev-vdW-DF2": {"apart": {"Ni(CO)4*": "no bond to the slab"}, "at_the_top": {"bonds_to_the_slab_Å": {"Ni1–Si(s)": [2.72], "Ni1–Si(l)": [2.74], "C4–Si(l)": [1.88]}, "own_bonds_Å": {"Ni1–C2": 1.81, "C2–O3": 1.15, "Ni1–C4": 2.18, "C4–O5": 1.18, "Ni1–C6": 1.8, "C6–O7": 1.15, "Ni1–C8": 1.82, "C8–O9": 1.15}, "bader_charge_e": -0.61, "bader_charges_e": {"Ni1": 0.52, "C2": 0.97, "O3": -1.1, "C4": 0.4, "O5": -1.06, "C6": 0.96, "O7": -1.1, "C8": 0.92, "O9": -1.12}, "work_function_eV": {"the_layer_alone": 4.85, "with_it": 4.79}, "structure_Å": "Ni1 0.00 0.00 2.59; C2 1.55 -0.35 3.45; O3 2.53 -0.58 4.01; C4 0.99 1.87 2.09; O5 1.35 2.71 2.83; C6 -1.33 1.07 3.16; O7 -2.20 1.71 3.56; C8 -0.82 -1.62 2.56; O9 -1.33 -2.64 2.72; Si(s) -0.12 -0.84 0.01; Si(l) 1.00 1.20 0.34"}}, "notes": ["Ni(CO)4* is bound differently on the clean face (Ni to 1 Ni and 2 Si; C to 1 Ni; C to 1 Ni and 2 Si; O to 1 Si), so the two faces' values are of unlike states.", "Ni(CO)4* is taken as it lands from the gas, with no full bond from its Ni to the slab. A form with one may be much lower, and may be the one in which it lands on another face.", "On the clean face, the Ni–C distance is already 2.46 Å in the minimum before the saddle, which is past what counts as a bond.", "The two faces' tops are bound in unlike ways, so their difference includes a change of path.", "In RPBE the reactant lies above the free molecule at this structure, so barriers and rates from that state mean little there."], "doubts": ["Some of these results are doubtful; see the notes after them."], "notes_on_the_results": {"doubts": ["In rev-vdW-DF2 2 of 5 starts of Ni(CO)4* on the clean face didn't stay as they were. The lowest of those became Ni(CO)3* + CO*, 0.41 eV below the given state, which may be short-lived."]}, "run_times": ["a search for a fragment's layers with the learned potential PET-MAD (111 atoms): 1,681 s on 16 vCPUs (AMD EPYC).", "anneals by molecular dynamics, and relaxations with a learned potential, and not DFT (93 atoms): 109 s on one shared H100.", "relaxations with a learned potential, and not DFT (93 atoms): 1 s on one shared H100.", "rev-vdW-DF2 relaxation of a slab in our DFT code, 3 runs (93 atoms): 56 to 140 s each on 16 vCPUs (AMD EPYC, Intel Xeon).", "rev-vdW-DF2 single point on a slab in our DFT code, with a search for lower electronic states, 4 runs (93 to 102 atoms): 30 to 416 s each on 16 vCPUs (AMD EPYC).", "a search for a fragment's poses with the learned potential PET-MAD (102 atoms): 1,163 s on 16 vCPUs (Intel Xeon).", "a search for a step's saddles with the learned potential PET-MAD (102 atoms): 2,733 s on 16 vCPUs (AMD EPYC).", "rev-vdW-DF2 search for a saddle and its ends in our DFT code, with the learned potential PET-MAD choosing the steps (102 atoms): 6,213 s on 16 vCPUs (Intel Xeon).", "r²SCAN+rVV10 single point on a slab in our DFT code, with a search for lower electronic states, 2 runs (93 to 102 atoms): 290 to 434 s each on 16 vCPUs (AMD EPYC, Intel Xeon).", "optB88-vdW single point on a slab in our DFT code, with a search for lower electronic states, 2 runs (93 to 102 atoms): 59 to 76 s each on 16 vCPUs (AMD EPYC, Intel Xeon).", "RPBE single point on a slab in our DFT code, with a search for lower electronic states, 2 runs (93 to 102 atoms): 44 to 138 s each on 16 vCPUs (AMD EPYC, Intel Xeon).", "rev-vdW-DF2 relaxation of a held top in our DFT code, with the learned potential PET-MAD choosing the steps (102 atoms): 179 s on 16 vCPUs (Intel Xeon).", "rev-vdW-DF2 force constants of an adsorbate by finite differences in our DFT code, 2 runs (102 atoms): 552 to 1,263 s each on 16 vCPUs (AMD EPYC, Intel Xeon)."]}